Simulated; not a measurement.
{"formula": "LiTaF6", "space_group": "Fm-3m", "property": "orbital make-up of the electronic states", "method": {"name": "r²SCAN, with Löwdin's projections of the states", "program": "our DFT code", "known_error": "In our tests on 61 crystals, our DFT code and VASP agreed within 0.05 eV on a centre and 1 point on a share nine times in ten, but another choice of orbitals often changes a share by 10 to 60% of itself, and typically moves a centre by 0.1 eV, or by 0.3 for an early metal's d and 0.7 for a metal's p."}, "notes": ["Our DFT code projects the states on free atoms' orbitals, made orthogonal by Löwdin's method, and our own script averages over energy, so counts and shares are approximate.", "A shell's centre is the mean energy of the middle 80% of its filled states, over all its element's atoms, and its marks are the means around their 10% and 90% points. Its count includes its share of the bonds, so a formally empty shell has one too.", "What a shell has below the lowest energy that is counted, as in the 2s bands of N, O and F, is left out, so its count can be short.", "Energies are from the valence-band top, and states are counted down to −12 eV. A shell may have gaps between its marks, so its centre is a mean and needn't be a level. Weight in a distant band can pull a mark far out, and the centre too.", "The shares of the highest filled and the lowest empty state are means over any states that are degenerate with them. Those within 0.3 eV can differ, since a flatter band nearby can outweigh that state.", "The rest of the states lies in shells that aren't named, such as most elements' outer s, or in no orbital, as between the atoms. Most metals' empty p shells aren't projected on, so their neighbours' counts and shares take in part of that weight.", "These states are calculated without spin–orbit coupling, which would split Ta 5d.", "The remaining notes are on the crystal's structure and ground state.", "The gap of a halide in r²SCAN is typically 25 to 35% too narrow, by our tests.", "With spin–orbit coupling a gap in r²SCAN is usually too narrow, so it needn't be nearer the real one than the gap without."], "structure": {"cell": {"a": 7.823}, "sites": [["Li", "4a", 0, 0, 0], ["Ta", "4b", 0.5, 0.5, 0.5], ["F", "24e", 0.2566, 0, 0]], "relaxed_in": "r²SCAN", "starting_structure": "a calculated one from the Alexandria database"}, "values": {"filled_shells": {"Ta 5d": {"electrons_per_atom": 2.0, "centre_eV": -2.82, "lower_mark_eV": -3.7, "upper_mark_eV": -2.3}, "F 2p": {"electrons_per_atom": 5.5, "centre_eV": -1.4, "lower_mark_eV": -3.3, "upper_mark_eV": -0.3}}, "shares_within_0.3_eV_of_the_valence_band_top_percent": {"F 2p": 100}, "shares_within_0.3_eV_of_the_conduction_band_bottom_percent": {"Ta 5d": 73, "F 2p": 22, "the rest": 5}, "shares_of_the_highest_filled_state_percent": {"F 2p": 100}, "shares_of_the_lowest_empty_state_percent": {"Ta 5d": 72, "F 2p": 22, "the rest": 6}}, "ground_state": {"method": "r²SCAN", "program": "our DFT code", "energy_above_hull_meV_per_atom": 0, "magnetic_order": "none"}, "run_times": {"this_property": ["Our DFT code, r²SCAN single point with density of states (8 atoms, 6×6×6 k-mesh, 12×12×12 k-mesh for the density of states): 13 s on 4 vCPUs (Intel Xeon)."]}}